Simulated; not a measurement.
{"material": "amorphous Ta₀.₉Hf₀.₁O₂.₄₅ on GaN", "family": "amorphous insulators on GaN and silicon carbide", "design": {"channel": "GaN", "host": "Ta", "guest": "Hf", "share": 0.1, "nitrogen": 0}, "what": "one periodic stack of amorphous Ta₀.₉Hf₀.₁O₂.₄₅ and GaN(0001), with two interfaces", "formula": "Ga120Hf3Ta26H18N120O80", "method": "Quenched from the melt with the learned potential PET-MAD, and partly relaxed in r²SCAN with the channel's inner planes held. The barriers use this stack's line-up, HSE06 edges for the channel, and dielectric-dependent PBE0 edges for the vibrating glass. The channel is two mirrored halves, whose backs are capped with hydrogen and face each other across a gap.", "check_against_measurements": {"summary": "Barriers for holes were compared with 18 photoemission values from three groups, mostly of simple oxides on GaN. A change of insulator within one group's values was 0.63 eV off, against 1.03 eV for predicting no change, but among the metal oxides alone it was hardly better than predicting no change. Barriers for electrons failed the same check (1.6 eV off, no better than no change), and oxynitrides, the interface's own dipole and the other properties are unchecked.", "properties": {"barrier for holes": {"bar": "missed, with an error in a change of 0.63 eV, where 0.5 was allowed and predicting no change gives 1.03", "least_change_taken_as_resolved": "0.65 eV"}}, "failed": {"barrier for electrons": "an error in a change of 1.63 eV, against a bar of 0.50 and 1.60 for predicting no change"}}, "known_limit": "Against 12 measured cases on GaN and SiC, ten of this method's conduction edges were within about 0.8 eV, as often high as low. MgO's was about 3 eV too low, and that of an oxide of Al and Ti 1.5 eV too high. So a change in the barrier for electrons between insulators was no better than predicting none.", "caveats": ["By our own rule, a cell is partly crystallised if its cations' strongest Bragg peak is over half a perfect crystal's. Glassy ones have 0.15 to 0.4 of it, and some lie between.", "The hybrid's gaps of these glasses can miss those of real films by about 2 eV either way. Silica's is 9.9 eV against a measured 8.9 (Afanas'ev and Stesmans, 2000), and MgO's barriers on GaN are 2.3 eV for holes and 0.1 for electrons, against a measured 1.2 and 2.8 (Supardan and colleagues, 2019)."], "against_photoemission": "This very pair wasn't compared. In the check's Ta₂O₅ on GaN, the insulator's conduction edge over the channel's valence edge is 0.78 eV above one group's measured value, and the barrier for holes is 0.44 eV above one group's measured value. This design may miss by another amount.", "quench_ps": 13.8, "partly_crystallised": false, "strongest_bragg_peak_of_the_cations": 0.29, "barriers_ev": {"electrons": 1.508, "holes": 0.964}, "r2scan_gap_at_one_k_point_ev": 2.385, "largest_force_left_ev_angstrom": 0.302, "structure_from_learned_potential": {"lattice_angstrom": [[9.567, 5.524, 0.0], [-9.567, 5.524, 0.0], [0.0, 0.0, 44.629]], "sites_fractional": [["Ga", 0.0018, 0.5091, 0.6295], ["Ga", 0.17, 0.8405, 0.6261], ["Ga", 0.9968, 0.9994, 0.6283], ["Ga", 0.1623, 0.3281, 0.6296], ["Ga", 0.3353, 0.6699, 0.627], ["Ga", 0.3342, 0.1689, 0.626], ["Ga", 0.493, 0.5034, 0.6312], ["Ga", 0.6677, 0.8379, 0.6277], ["Ga", 0.4962, 0.0016, 0.6281], ["Ga", 0.6666, 0.3378, 0.6279], ["Ga", 0.8318, 0.6691, 0.6297], ["Ga", 0.8308, 0.1673, 0.6271], ["N", 0.1692, 0.671, 0.6135], ["N", 0.3354, 0.0037, 0.6119], ["N", 0.1641, 0.1648, 0.6137], ["N", 0.3261, 0.4979, 0.6147], ["N", 0.5012, 0.8371, 0.6142], ["N", 0.5007, 0.3417, 0.6151], ["N", 0.6625, 0.6661, 0.6152], ["N", 0.8337, 0.0027, 0.6132], ["N", 0.6635, 0.1686, 0.6136], ["N", 0.8342, 0.505, 0.6149], ["N", 0.9985, 0.8337, 0.6144], ["N", 0.9994, 0.3385, 0.6159], ["Ga", 0.1669, 0.6669, 0.5702], ["Ga", 0.3341, 0.0004, 0.5693], ["Ga", 0.166, 0.1662, 0.5702], ["Ga", 0.3325, 0.4992, 0.5708], ["Ga", 0.5004, 0.8343, 0.5703], ["Ga", 0.5006, 0.3353, 0.5708], ["Ga", 0.6657, 0.6658, 0.5711], ["Ga", 0.8335, 0.0002, 0.57], ["Ga", 0.6659, 0.1667, 0.5703], ["Ga", 0.8339, 0.501, 0.5708], ["Ga", 0.9994, 0.8332, 0.5705], ["Ga", 0.0005, 0.3346, 0.5712], ["N", 0.0, 0.5, 0.5561], ["N", 0.1667, 0.8333, 0.5561], ["N", 0.0, 0.0, 0.5561], ["N", 0.1667, 0.3333, 0.5561], ["N", 0.3333, 0.6667, 0.5561], ["N", 0.3333, 0.1667, 0.5561], ["N", 0.5, 0.5, 0.5561], ["N", 0.6667, 0.8333, 0.5561], ["N", 0.5, 0.0, 0.5561], ["N", 0.6667, 0.3333, 0.5561], ["N", 0.8333, 0.6667, 0.5561], ["N", 0.8333, 0.1667, 0.5561], ["Ga", 0.0, 0.5, 0.5123], ["Ga", 0.1667, 0.8333, 0.5123], ["Ga", 0.0, 0.0, 0.5123], ["Ga", 0.1667, 0.3333, 0.5123], ["Ga", 0.3333, 0.6667, 0.5123], ["Ga", 0.3333, 0.1667, 0.5123], ["Ga", 0.5, 0.5, 0.5123], ["Ga", 0.6667, 0.8333, 0.5123], ["Ga", 0.5, 0.0, 0.5123], ["Ga", 0.6667, 0.3333, 0.5123], ["Ga", 0.8333, 0.6667, 0.5123], ["Ga", 0.8333, 0.1667, 0.5123], ["N", 0.1667, 0.6667, 0.4979], ["N", 0.3333, 1.0, 0.4979], ["N", 0.1667, 0.1667, 0.4979], ["N", 0.3333, 0.5, 0.4979], ["N", 0.5, 0.8333, 0.4979], ["N", 0.5, 0.3333, 0.4979], ["N", 0.6667, 0.6667, 0.4979], ["N", 0.8333, 1.0, 0.4979], ["N", 0.6667, 0.1667, 0.4979], ["N", 0.8333, 0.5, 0.4979], ["N", 0.0, 0.8333, 0.4979], ["N", 1.0, 0.3333, 0.4979], ["Ga", 0.1667, 0.6667, 0.4541], ["Ga", 0.3333, 1.0, 0.4541], ["Ga", 0.1667, 0.1667, 0.4541], ["Ga", 0.3333, 0.5, 0.4541], ["Ga", 0.5, 0.8333, 0.4541], ["Ga", 0.5, 0.3333, 0.4541], ["Ga", 0.6667, 0.6667, 0.4541], ["Ga", 0.8333, 1.0, 0.4541], ["Ga", 0.6667, 0.1667, 0.4541], ["Ga", 0.8333, 0.5, 0.4541], ["Ga", 0.0, 0.8333, 0.4541], ["Ga", 1.0, 0.3333, 0.4541], ["N", 0.0, 0.5, 0.4398], ["N", 0.1667, 0.8333, 0.4398], ["N", 0.0, 0.0, 0.4398], ["N", 0.1667, 0.3333, 0.4398], ["N", 0.3333, 0.6667, 0.4398], ["N", 0.3333, 0.1667, 0.4398], ["N", 0.5, 0.5, 0.4398], ["N", 0.6667, 0.8333, 0.4398], ["N", 0.5, 0.0, 0.4398], ["N", 0.6667, 0.3333, 0.4398], ["N", 0.8333, 0.6667, 0.4398], ["N", 0.8333, 0.1667, 0.4398], ["Ga", 0.0, 0.5, 0.3959], ["Ga", 0.1667, 0.8333, 0.3959], ["Ga", 0.0, 0.0, 0.3959], ["Ga", 0.1667, 0.3333, 0.3959], ["Ga", 0.3333, 0.6667, 0.3959], ["Ga", 0.3333, 0.1667, 0.3959], ["Ga", 0.5, 0.5, 0.3959], ["Ga", 0.6667, 0.8333, 0.3959], ["Ga", 0.5, 0.0, 0.3959], ["Ga", 0.6667, 0.3333, 0.3959], ["Ga", 0.8333, 0.6667, 0.3959], ["Ga", 0.8333, 0.1667, 0.3959], ["N", 0.1667, 0.6667, 0.3816], ["N", 0.3333, 1.0, 0.3816], ["N", 0.1667, 0.1667, 0.3816], ["N", 0.3333, 0.5, 0.3816], ["N", 0.5, 0.8333, 0.3816], ["N", 0.5, 0.3333, 0.3816], ["N", 0.6667, 0.6667, 0.3816], ["N", 0.8333, 1.0, 0.3816], ["N", 0.6667, 0.1667, 0.3816], ["N", 0.8333, 0.5, 0.3816], ["N", 0.0, 0.8333, 0.3816], ["N", 1.0, 0.3333, 0.3816], ["H", 0.3333, 1.0, 0.3587], ["H", 0.1667, 0.1667, 0.3587], ["H", 0.3333, 0.5, 0.3587], ["H", 0.5, 0.8333, 0.3587], ["H", 0.6667, 0.6667, 0.3587], ["H", 0.6667, 0.1667, 0.3587], ["H", 0.8333, 0.5, 0.3587], ["H", 0.0, 0.8333, 0.3587], ["H", 1.0, 0.3333, 0.3587], ["Ga", 0.0035, 0.5105, 0.0036], ["Ga", 0.1707, 0.834, 0.9994], ["Ga", 0.9965, 0.9972, 0.9985], ["Ga", 0.1625, 0.3301, 0.002], ["Ga", 0.333, 0.6641, 0.0005], ["Ga", 0.3321, 0.1633, 0.9985], ["Ga", 0.5009, 0.4982, 0.0009], ["Ga", 0.6645, 0.8299, 0.0009], ["Ga", 0.5023, 0.0064, 0.9982], ["Ga", 0.6801, 0.3306, 0.9972], ["Ga", 0.8304, 0.6659, 0.9999], ["Ga", 0.8328, 0.1611, 0.0027], ["N", 0.1716, 0.6708, 0.016], ["N", 0.3342, 0.0007, 0.0139], ["N", 0.1653, 0.1635, 0.0138], ["N", 0.3327, 0.4964, 0.0151], ["N", 0.4983, 0.8357, 0.013], ["N", 0.5059, 0.3298, 0.0112], ["N", 0.6643, 0.6645, 0.0156], ["N", 0.8317, 0.9952, 0.0157], ["N", 0.6688, 0.1648, 0.0154], ["N", 0.8323, 0.5015, 0.0147], ["N", 0.0014, 0.8318, 0.0129], ["N", 0.9976, 0.3362, 0.0149], ["Ga", 0.168, 0.668, 0.059], ["Ga", 0.3338, 0.0, 0.0576], ["Ga", 0.1664, 0.1654, 0.0578], ["Ga", 0.3336, 0.4999, 0.0585], ["Ga", 0.5, 0.8345, 0.0574], ["Ga", 0.5012, 0.3323, 0.0568], ["Ga", 0.6666, 0.6666, 0.0586], ["Ga", 0.8334, 0.999, 0.0587], ["Ga", 0.6664, 0.1665, 0.0583], ["Ga", 0.832, 0.4998, 0.0583], ["Ga", 0.0004, 0.8332, 0.0573], ["Ga", 0.9996, 0.3336, 0.0587], ["N", 0.0, 0.5, 0.0725], ["N", 0.1667, 0.8333, 0.0725], ["N", 0.0, 0.0, 0.0725], ["N", 0.1667, 0.3333, 0.0725], ["N", 0.3333, 0.6667, 0.0725], ["N", 0.3333, 0.1667, 0.0725], ["N", 0.5, 0.5, 0.0725], ["N", 0.6667, 0.8333, 0.0725], ["N", 0.5, 0.0, 0.0725], ["N", 0.6667, 0.3333, 0.0725], ["N", 0.8333, 0.6667, 0.0725], ["N", 0.8333, 0.1667, 0.0725], ["Ga", 0.0, 0.5, 0.1164], ["Ga", 0.1667, 0.8333, 0.1164], ["Ga", 0.0, 0.0, 0.1164], ["Ga", 0.1667, 0.3333, 0.1164], ["Ga", 0.3333, 0.6667, 0.1164], ["Ga", 0.3333, 0.1667, 0.1164], ["Ga", 0.5, 0.5, 0.1164], ["Ga", 0.6667, 0.8333, 0.1164], ["Ga", 0.5, 0.0, 0.1164], ["Ga", 0.6667, 0.3333, 0.1164], ["Ga", 0.8333, 0.6667, 0.1164], ["Ga", 0.8333, 0.1667, 0.1164], ["N", 0.1667, 0.6667, 0.1307], ["N", 0.3333, 1.0, 0.1307], ["N", 0.1667, 0.1667, 0.1307], ["N", 0.3333, 0.5, 0.1307], ["N", 0.5, 0.8333, 0.1307], ["N", 0.5, 0.3333, 0.1307], ["N", 0.6667, 0.6667, 0.1307], ["N", 0.8333, 1.0, 0.1307], ["N", 0.6667, 0.1667, 0.1307], ["N", 0.8333, 0.5, 0.1307], ["N", 0.0, 0.8333, 0.1307], ["N", 1.0, 0.3333, 0.1307], ["Ga", 0.1667, 0.6667, 0.1746], ["Ga", 0.3333, 1.0, 0.1746], ["Ga", 0.1667, 0.1667, 0.1746], ["Ga", 0.3333, 0.5, 0.1746], ["Ga", 0.5, 0.8333, 0.1746], ["Ga", 0.5, 0.3333, 0.1746], ["Ga", 0.6667, 0.6667, 0.1746], ["Ga", 0.8333, 1.0, 0.1746], ["Ga", 0.6667, 0.1667, 0.1746], ["Ga", 0.8333, 0.5, 0.1746], ["Ga", 0.0, 0.8333, 0.1746], ["Ga", 1.0, 0.3333, 0.1746], ["N", 0.0, 0.5, 0.1889], ["N", 0.1667, 0.8333, 0.1889], ["N", 0.0, 0.0, 0.1889], ["N", 0.1667, 0.3333, 0.1889], ["N", 0.3333, 0.6667, 0.1889], ["N", 0.3333, 0.1667, 0.1889], ["N", 0.5, 0.5, 0.1889], ["N", 0.6667, 0.8333, 0.1889], ["N", 0.5, 0.0, 0.1889], ["N", 0.6667, 0.3333, 0.1889], ["N", 0.8333, 0.6667, 0.1889], ["N", 0.8333, 0.1667, 0.1889], ["Ga", 0.0, 0.5, 0.2328], ["Ga", 0.1667, 0.8333, 0.2328], ["Ga", 0.0, 0.0, 0.2328], ["Ga", 0.1667, 0.3333, 0.2328], ["Ga", 0.3333, 0.6667, 0.2328], ["Ga", 0.3333, 0.1667, 0.2328], ["Ga", 0.5, 0.5, 0.2328], ["Ga", 0.6667, 0.8333, 0.2328], ["Ga", 0.5, 0.0, 0.2328], ["Ga", 0.6667, 0.3333, 0.2328], ["Ga", 0.8333, 0.6667, 0.2328], ["Ga", 0.8333, 0.1667, 0.2328], ["N", 0.1667, 0.6667, 0.2471], ["N", 0.3333, 1.0, 0.2471], ["N", 0.1667, 0.1667, 0.2471], ["N", 0.3333, 0.5, 0.2471], ["N", 0.5, 0.8333, 0.2471], ["N", 0.5, 0.3333, 0.2471], ["N", 0.6667, 0.6667, 0.2471], ["N", 0.8333, 1.0, 0.2471], ["N", 0.6667, 0.1667, 0.2471], ["N", 0.8333, 0.5, 0.2471], ["N", 0.0, 0.8333, 0.2471], ["N", 1.0, 0.3333, 0.2471], ["H", 0.3333, 1.0, 0.27], ["H", 0.1667, 0.1667, 0.27], ["H", 0.3333, 0.5, 0.27], ["H", 0.5, 0.8333, 0.27], ["H", 0.6667, 0.6667, 0.27], ["H", 0.6667, 0.1667, 0.27], ["H", 0.8333, 0.5, 0.27], ["H", 0.0, 0.8333, 0.27], ["H", 1.0, 0.3333, 0.27], ["O", 0.0605, 0.2552, 0.7291], ["O", 0.7564, 0.3223, 0.9594], ["Ta", 0.6528, 0.4019, 0.8751], ["Ta", 0.4811, 0.3552, 0.8142], ["O", 0.2523, 0.8302, 0.7837], ["Ta", 0.8157, 0.1464, 0.8143], ["O", 0.6739, 0.543, 0.9024], ["O", 0.9341, 0.8235, 0.8699], ["O", 0.1354, 0.4797, 0.9183], ["O", 0.8147, 0.9865, 0.8423], ["O", 0.3236, 0.1695, 0.7994], ["Ta", 0.3279, 0.0306, 0.6967], ["O", 0.59, 0.71, 0.8519], ["O", 0.6793, 0.8408, 0.6689], ["O", 0.6132, 0.6734, 0.7145], ["O", 0.3196, 0.319, 0.9108], ["O", 0.4436, 0.5122, 0.6709], ["O", 0.8989, 0.5873, 0.7872], ["O", 0.08, 0.76, 0.8264], ["Ta", 0.6458, 0.1776, 0.9271], ["O", 0.7059, 0.4105, 0.7413], ["O", 0.5482, 0.2945, 0.9182], ["O", 0.1984, 0.8187, 0.9589], ["O", 0.6655, 0.2304, 0.8796], ["O", 0.9548, 0.2798, 0.836], ["Ta", 0.6432, 0.2159, 0.7585], ["O", 0.4313, 0.0513, 0.9009], ["Ta", 0.1591, 0.426, 0.7521], ["Ta", 0.6592, 0.6507, 0.9338], ["Ta", 0.968, 0.3528, 0.9446], ["O", 0.8645, 0.1597, 0.9613], ["O", 0.7894, 0.7581, 0.7966], ["O", 0.4771, 0.2482, 0.8537], ["Ta", 0.4205, 0.8193, 0.7679], ["O", 0.3482, 0.6979, 0.6694], ["O", 0.1385, 0.2695, 0.6695], ["O", 0.8346, 0.728, 0.7391], ["Ta", 0.499, 0.0641, 0.8596], ["Ta", 0.9907, 0.6974, 0.864], ["O", 0.3471, 0.7622, 0.908], ["O", 0.5752, 0.5031, 0.7827], ["O", 0.2747, 0.6225, 0.7753], ["Ta", 0.4434, 0.7123, 0.8779], ["O", 0.496, 0.1443, 0.7181], ["Ta", 0.7843, 0.801, 0.6949], ["Ta", 0.1957, 0.6957, 0.6901], ["O", 0.5469, 0.8141, 0.7966], ["O", 0.824, 0.008, 0.7868], ["Ta", 0.3453, 0.1659, 0.9176], ["O", 0.1021, 0.5373, 0.8226], ["Ta", 0.4203, 0.5979, 0.7052], ["O", 0.6775, 0.0272, 0.9188], ["O", 0.8276, 0.692, 0.6709], ["O", 0.0334, 0.5736, 0.6694], ["Ta", 0.2063, 0.9819, 0.8066], ["Ta", 0.0668, 0.1345, 0.6993], ["Ta", 0.0959, 0.6318, 0.7908], ["O", 0.8938, 0.9724, 0.7216], ["Ta", 0.748, 0.5641, 0.7645], ["O", 0.3466, 0.4627, 0.7349], ["Ta", 0.0418, 0.0484, 0.8698], ["O", 0.3085, 0.6346, 0.9598], ["O", 0.9435, 0.0773, 0.9015], ["O", 0.8578, 0.3003, 0.9122], ["O", 0.7573, 0.8138, 0.9103], ["O", 0.4964, 0.0175, 0.6705], ["O", 0.5844, 0.2794, 0.7909], ["O", 0.2099, 0.5594, 0.7137], ["O", 0.0199, 0.5344, 0.9612], ["O", 0.1829, 0.0466, 0.8927], ["O", 0.359, 0.4186, 0.8216], ["Hf", 0.1728, 0.3968, 0.833], ["O", 0.6323, 0.4863, 0.8401], ["O", 0.3021, 0.1382, 0.9574], ["O", 0.3376, 0.9846, 0.8362], ["O", 0.4581, 0.7719, 0.7308], ["O", 0.6879, 0.333, 0.669], ["O", 0.2095, 0.8628, 0.6667], ["O", 0.5025, 0.8934, 0.8622], ["O", 0.8006, 0.2428, 0.7805], ["O", 0.0869, 0.7046, 0.899], ["O", 0.0328, 0.4952, 0.7581], ["O", 0.9677, 0.9824, 0.6697], ["O", 0.4788, 0.6216, 0.9106], ["Ta", 0.1909, 0.685, 0.9327], ["Ta", 0.8177, 0.9799, 0.9334], ["O", 0.1952, 0.0837, 0.7129], ["O", 0.9551, 0.9792, 0.9588], ["O", 0.3458, 0.1505, 0.6659], ["O", 0.7524, 0.2013, 0.7243], ["Ta", 0.6941, 0.8239, 0.8207], ["Hf", 0.3073, 0.4654, 0.9345], ["Hf", 0.9081, 0.9103, 0.7646], ["O", 0.5279, 0.0752, 0.9596], ["O", 0.1361, 0.3388, 0.7884], ["O", 0.292, 0.5692, 0.8606], ["O", 0.7859, 0.6422, 0.9598], ["O", 0.1402, 0.3337, 0.9607], ["Ta", 0.6684, 0.1751, 0.6875], ["O", 0.8504, 0.5097, 0.8647], ["O", 0.4879, 0.5119, 0.9594], ["O", 0.6661, 0.8179, 0.9598], ["O", 0.5194, 0.0184, 0.7657], ["O", 0.2523, 0.845, 0.719], ["O", 0.8019, 0.1482, 0.6677], ["O", 0.644, 0.108, 0.829], ["O", 0.1398, 0.2335, 0.8591], ["O", 0.0766, 0.0033, 0.8288], ["O", 0.0938, 0.9453, 0.7707]]}, "structure_after_r2scan": {"lattice_angstrom": [[9.567, 5.524, 0.0], [-9.567, 5.524, 0.0], [0.0, 0.0, 44.629]], "sites_fractional": [["Ga", 0.003, 0.5089, 0.6294], ["Ga", 0.1701, 0.8397, 0.6273], ["Ga", 0.9978, 0.9987, 0.6281], ["Ga", 0.163, 0.328, 0.6295], ["Ga", 0.336, 0.6693, 0.6266], ["Ga", 0.3346, 0.1687, 0.6258], ["Ga", 0.4941, 0.5029, 0.6311], ["Ga", 0.6679, 0.836, 0.629], ["Ga", 0.4976, 0.0014, 0.6283], ["Ga", 0.6678, 0.3379, 0.6276], ["Ga", 0.8328, 0.6688, 0.6293], ["Ga", 0.8317, 0.1666, 0.6273], ["N", 0.1704, 0.6721, 0.6135], ["N", 0.3354, 0.0022, 0.6124], ["N", 0.1647, 0.1646, 0.6135], ["N", 0.3271, 0.4975, 0.6145], ["N", 0.5029, 0.8371, 0.6144], ["N", 0.5015, 0.3411, 0.6149], ["N", 0.6636, 0.666, 0.6152], ["N", 0.8331, 0.0009, 0.6136], ["N", 0.6645, 0.1682, 0.6135], ["N", 0.8356, 0.5049, 0.6146], ["N", 0.0002, 0.8334, 0.6143], ["N", 1.0, 0.338, 0.6158], ["Ga", 0.1671, 0.6674, 0.5702], ["Ga", 0.3339, 0.9999, 0.5696], ["Ga", 0.1659, 0.1662, 0.5702], ["Ga", 0.3325, 0.499, 0.5707], ["Ga", 0.5011, 0.8345, 0.5705], ["Ga", 0.5007, 0.3354, 0.5708], ["Ga", 0.6659, 0.6661, 0.5712], ["Ga", 0.8331, 0.9998, 0.5703], ["Ga", 0.666, 0.1665, 0.5703], ["Ga", 0.8341, 0.5012, 0.5708], ["Ga", 0.9999, 0.8332, 0.5706], ["Ga", 0.0005, 0.3345, 0.5712], ["N", 0.0, 0.5, 0.5561], ["N", 0.1667, 0.8333, 0.5561], ["N", 0.0, 0.0, 0.5561], ["N", 0.1667, 0.3333, 0.5561], ["N", 0.3333, 0.6667, 0.5561], ["N", 0.3333, 0.1667, 0.5561], ["N", 0.5, 0.5, 0.5561], ["N", 0.6667, 0.8333, 0.5561], ["N", 0.5, 0.0, 0.5561], ["N", 0.6667, 0.3333, 0.5561], ["N", 0.8333, 0.6667, 0.5561], ["N", 0.8333, 0.1667, 0.5561], ["Ga", 0.0, 0.5, 0.5123], ["Ga", 0.1667, 0.8333, 0.5123], ["Ga", 0.0, 0.0, 0.5123], ["Ga", 0.1667, 0.3333, 0.5123], ["Ga", 0.3333, 0.6667, 0.5123], ["Ga", 0.3333, 0.1667, 0.5123], ["Ga", 0.5, 0.5, 0.5123], ["Ga", 0.6667, 0.8333, 0.5123], ["Ga", 0.5, 0.0, 0.5123], ["Ga", 0.6667, 0.3333, 0.5123], ["Ga", 0.8333, 0.6667, 0.5123], ["Ga", 0.8333, 0.1667, 0.5123], ["N", 0.1667, 0.6667, 0.4979], ["N", 0.3333, 1.0, 0.4979], ["N", 0.1667, 0.1667, 0.4979], ["N", 0.3333, 0.5, 0.4979], ["N", 0.5, 0.8333, 0.4979], ["N", 0.5, 0.3333, 0.4979], ["N", 0.6667, 0.6667, 0.4979], ["N", 0.8333, 1.0, 0.4979], ["N", 0.6667, 0.1667, 0.4979], ["N", 0.8333, 0.5, 0.4979], ["N", 0.0, 0.8333, 0.4979], ["N", 1.0, 0.3333, 0.4979], ["Ga", 0.1667, 0.6667, 0.4541], ["Ga", 0.3333, 1.0, 0.4541], ["Ga", 0.1667, 0.1667, 0.4541], ["Ga", 0.3333, 0.5, 0.4541], ["Ga", 0.5, 0.8333, 0.4541], ["Ga", 0.5, 0.3333, 0.4541], ["Ga", 0.6667, 0.6667, 0.4541], ["Ga", 0.8333, 1.0, 0.4541], ["Ga", 0.6667, 0.1667, 0.4541], ["Ga", 0.8333, 0.5, 0.4541], ["Ga", 0.0, 0.8333, 0.4541], ["Ga", 1.0, 0.3333, 0.4541], ["N", 0.0, 0.5, 0.4398], ["N", 0.1667, 0.8333, 0.4398], ["N", 0.0, 0.0, 0.4398], ["N", 0.1667, 0.3333, 0.4398], ["N", 0.3333, 0.6667, 0.4398], ["N", 0.3333, 0.1667, 0.4398], ["N", 0.5, 0.5, 0.4398], ["N", 0.6667, 0.8333, 0.4398], ["N", 0.5, 0.0, 0.4398], ["N", 0.6667, 0.3333, 0.4398], ["N", 0.8333, 0.6667, 0.4398], ["N", 0.8333, 0.1667, 0.4398], ["Ga", 0.0, 0.5, 0.3959], ["Ga", 0.1667, 0.8333, 0.3959], ["Ga", 0.0, 0.0, 0.3959], ["Ga", 0.1667, 0.3333, 0.3959], ["Ga", 0.3333, 0.6667, 0.3959], ["Ga", 0.3333, 0.1667, 0.3959], ["Ga", 0.5, 0.5, 0.3959], ["Ga", 0.6667, 0.8333, 0.3959], ["Ga", 0.5, 0.0, 0.3959], ["Ga", 0.6667, 0.3333, 0.3959], ["Ga", 0.8333, 0.6667, 0.3959], ["Ga", 0.8333, 0.1667, 0.3959], ["N", 0.1667, 0.6667, 0.3816], ["N", 0.3333, 1.0, 0.3816], ["N", 0.1667, 0.1667, 0.3816], ["N", 0.3333, 0.5, 0.3816], ["N", 0.5, 0.8333, 0.3816], ["N", 0.5, 0.3333, 0.3816], ["N", 0.6667, 0.6667, 0.3816], ["N", 0.8333, 1.0, 0.3816], ["N", 0.6667, 0.1667, 0.3816], ["N", 0.8333, 0.5, 0.3816], ["N", 0.0, 0.8333, 0.3816], ["N", 1.0, 0.3333, 0.3816], ["H", 0.3333, 1.0, 0.3587], ["H", 0.1667, 0.1667, 0.3587], ["H", 0.3333, 0.5, 0.3587], ["H", 0.5, 0.8333, 0.3587], ["H", 0.6667, 0.6667, 0.3587], ["H", 0.6667, 0.1667, 0.3587], ["H", 0.8333, 0.5, 0.3587], ["H", 0.0, 0.8333, 0.3587], ["H", 1.0, 0.3333, 0.3587], ["Ga", 0.0035, 0.5095, 0.0035], ["Ga", 0.171, 0.8329, 0.9997], ["Ga", 0.9969, 0.9958, 0.9983], ["Ga", 0.1628, 0.3287, 0.0021], ["Ga", 0.333, 0.6624, 0.0008], ["Ga", 0.333, 0.1625, 0.9998], ["Ga", 0.5007, 0.4969, 0.001], ["Ga", 0.6646, 0.8285, 0.0008], ["Ga", 0.5022, 0.0046, 0.9986], ["Ga", 0.6811, 0.3291, 0.9973], ["Ga", 0.8295, 0.6639, 0.9996], ["Ga", 0.8318, 0.1586, 0.0025], ["N", 0.1717, 0.6694, 0.0161], ["N", 0.3347, 0.9991, 0.0144], ["N", 0.1649, 0.1621, 0.014], ["N", 0.3326, 0.4947, 0.0153], ["N", 0.4987, 0.8342, 0.0131], ["N", 0.5072, 0.3294, 0.0116], ["N", 0.6644, 0.6634, 0.0155], ["N", 0.8321, 0.9936, 0.0156], ["N", 0.6691, 0.1636, 0.0156], ["N", 0.8326, 0.5005, 0.0147], ["N", 0.0008, 0.8301, 0.0128], ["N", 0.9972, 0.3345, 0.0147], ["Ga", 0.1679, 0.6679, 0.059], ["Ga", 0.3338, 0.9996, 0.0579], ["Ga", 0.1661, 0.1652, 0.0579], ["Ga", 0.3335, 0.4997, 0.0585], ["Ga", 0.5, 0.8344, 0.0574], ["Ga", 0.5017, 0.3325, 0.0569], ["Ga", 0.6666, 0.6666, 0.0585], ["Ga", 0.8333, 0.9988, 0.0586], ["Ga", 0.6665, 0.1664, 0.0584], ["Ga", 0.832, 0.4998, 0.0582], ["Ga", 0.0001, 0.8329, 0.0572], ["Ga", 0.9994, 0.3335, 0.0586], ["N", 0.0, 0.5, 0.0725], ["N", 0.1667, 0.8333, 0.0725], ["N", 0.0, 0.0, 0.0725], ["N", 0.1667, 0.3333, 0.0725], ["N", 0.3333, 0.6667, 0.0725], ["N", 0.3333, 0.1667, 0.0725], ["N", 0.5, 0.5, 0.0725], ["N", 0.6667, 0.8333, 0.0725], ["N", 0.5, 0.0, 0.0725], ["N", 0.6667, 0.3333, 0.0725], ["N", 0.8333, 0.6667, 0.0725], ["N", 0.8333, 0.1667, 0.0725], ["Ga", 0.0, 0.5, 0.1164], ["Ga", 0.1667, 0.8333, 0.1164], ["Ga", 0.0, 0.0, 0.1164], ["Ga", 0.1667, 0.3333, 0.1164], ["Ga", 0.3333, 0.6667, 0.1164], ["Ga", 0.3333, 0.1667, 0.1164], ["Ga", 0.5, 0.5, 0.1164], ["Ga", 0.6667, 0.8333, 0.1164], ["Ga", 0.5, 0.0, 0.1164], ["Ga", 0.6667, 0.3333, 0.1164], ["Ga", 0.8333, 0.6667, 0.1164], ["Ga", 0.8333, 0.1667, 0.1164], ["N", 0.1667, 0.6667, 0.1307], ["N", 0.3333, 1.0, 0.1307], ["N", 0.1667, 0.1667, 0.1307], ["N", 0.3333, 0.5, 0.1307], ["N", 0.5, 0.8333, 0.1307], ["N", 0.5, 0.3333, 0.1307], ["N", 0.6667, 0.6667, 0.1307], ["N", 0.8333, 1.0, 0.1307], ["N", 0.6667, 0.1667, 0.1307], ["N", 0.8333, 0.5, 0.1307], ["N", 0.0, 0.8333, 0.1307], ["N", 1.0, 0.3333, 0.1307], ["Ga", 0.1667, 0.6667, 0.1746], ["Ga", 0.3333, 1.0, 0.1746], ["Ga", 0.1667, 0.1667, 0.1746], ["Ga", 0.3333, 0.5, 0.1746], ["Ga", 0.5, 0.8333, 0.1746], ["Ga", 0.5, 0.3333, 0.1746], ["Ga", 0.6667, 0.6667, 0.1746], ["Ga", 0.8333, 1.0, 0.1746], ["Ga", 0.6667, 0.1667, 0.1746], ["Ga", 0.8333, 0.5, 0.1746], ["Ga", 0.0, 0.8333, 0.1746], ["Ga", 1.0, 0.3333, 0.1746], ["N", 0.0, 0.5, 0.1889], ["N", 0.1667, 0.8333, 0.1889], ["N", 0.0, 0.0, 0.1889], ["N", 0.1667, 0.3333, 0.1889], ["N", 0.3333, 0.6667, 0.1889], ["N", 0.3333, 0.1667, 0.1889], ["N", 0.5, 0.5, 0.1889], ["N", 0.6667, 0.8333, 0.1889], ["N", 0.5, 0.0, 0.1889], ["N", 0.6667, 0.3333, 0.1889], ["N", 0.8333, 0.6667, 0.1889], ["N", 0.8333, 0.1667, 0.1889], ["Ga", 0.0, 0.5, 0.2328], ["Ga", 0.1667, 0.8333, 0.2328], ["Ga", 0.0, 0.0, 0.2328], ["Ga", 0.1667, 0.3333, 0.2328], ["Ga", 0.3333, 0.6667, 0.2328], ["Ga", 0.3333, 0.1667, 0.2328], ["Ga", 0.5, 0.5, 0.2328], ["Ga", 0.6667, 0.8333, 0.2328], ["Ga", 0.5, 0.0, 0.2328], ["Ga", 0.6667, 0.3333, 0.2328], ["Ga", 0.8333, 0.6667, 0.2328], ["Ga", 0.8333, 0.1667, 0.2328], ["N", 0.1667, 0.6667, 0.2471], ["N", 0.3333, 1.0, 0.2471], ["N", 0.1667, 0.1667, 0.2471], ["N", 0.3333, 0.5, 0.2471], ["N", 0.5, 0.8333, 0.2471], ["N", 0.5, 0.3333, 0.2471], ["N", 0.6667, 0.6667, 0.2471], ["N", 0.8333, 1.0, 0.2471], ["N", 0.6667, 0.1667, 0.2471], ["N", 0.8333, 0.5, 0.2471], ["N", 0.0, 0.8333, 0.2471], ["N", 1.0, 0.3333, 0.2471], ["H", 0.3333, 1.0, 0.27], ["H", 0.1667, 0.1667, 0.27], ["H", 0.3333, 0.5, 0.27], ["H", 0.5, 0.8333, 0.27], ["H", 0.6667, 0.6667, 0.27], ["H", 0.6667, 0.1667, 0.27], ["H", 0.8333, 0.5, 0.27], ["H", 0.0, 0.8333, 0.27], ["H", 1.0, 0.3333, 0.27], ["O", 0.0622, 0.2523, 0.729], ["O", 0.7602, 0.3179, 0.9599], ["Ta", 0.6545, 0.3945, 0.8756], ["Ta", 0.4782, 0.3551, 0.8157], ["O", 0.243, 0.8347, 0.7837], ["Ta", 0.8022, 0.1412, 0.8119], ["O", 0.6646, 0.5341, 0.9021], ["O", 0.9418, 0.8212, 0.8735], ["O", 0.1343, 0.4764, 0.9189], ["O", 0.7539, 0.9584, 0.8329], ["O", 0.3066, 0.167, 0.8055], ["Ta", 0.3286, 0.0336, 0.6965], ["O", 0.5625, 0.6844, 0.85], ["O", 0.6725, 0.8284, 0.6703], ["O", 0.6183, 0.6595, 0.7162], ["O", 0.3235, 0.3134, 0.9123], ["O", 0.448, 0.5109, 0.6707], ["O", 0.897, 0.6, 0.7849], ["O", 0.0739, 0.753, 0.8267], ["Ta", 0.6491, 0.1693, 0.9271], ["O", 0.7009, 0.4231, 0.7418], ["O", 0.5571, 0.2928, 0.9202], ["O", 0.1987, 0.8159, 0.9596], ["O", 0.6663, 0.2245, 0.8801], ["O", 0.9487, 0.258, 0.8344], ["Ta", 0.637, 0.2277, 0.7571], ["O", 0.4406, 0.0505, 0.9024], ["Ta", 0.155, 0.4245, 0.7518], ["Ta", 0.6537, 0.6425, 0.9335], ["Ta", 0.967, 0.3482, 0.9452], ["O", 0.861, 0.1523, 0.9612], ["O", 0.7748, 0.7705, 0.7901], ["O", 0.4757, 0.2465, 0.855], ["Ta", 0.4011, 0.8282, 0.761], ["O", 0.3485, 0.695, 0.6687], ["O", 0.1388, 0.2691, 0.6691], ["O", 0.8516, 0.7449, 0.7363], ["Ta", 0.4928, 0.058, 0.8592], ["Ta", 0.992, 0.6927, 0.8653], ["O", 0.351, 0.7624, 0.9096], ["O", 0.579, 0.5133, 0.7852], ["O", 0.2631, 0.6299, 0.7713], ["Ta", 0.4324, 0.7046, 0.8779], ["O", 0.4968, 0.1544, 0.7167], ["Ta", 0.7891, 0.7963, 0.6954], ["Ta", 0.2011, 0.6929, 0.6902], ["O", 0.5201, 0.8094, 0.7914], ["O", 0.8552, 0.0566, 0.7806], ["Ta", 0.3562, 0.1652, 0.9198], ["O", 0.0948, 0.5284, 0.8212], ["Ta", 0.4289, 0.597, 0.7057], ["O", 0.6768, 0.0174, 0.918], ["O", 0.8318, 0.6899, 0.6704], ["O", 0.0404, 0.5742, 0.6688], ["Ta", 0.1936, 0.9777, 0.8084], ["Ta", 0.0653, 0.133, 0.6987], ["Ta", 0.0904, 0.6296, 0.7904], ["O", 0.8895, 0.9783, 0.7193], ["Ta", 0.747, 0.5834, 0.7633], ["O", 0.3467, 0.4636, 0.7351], ["Ta", 0.0577, 0.0464, 0.8722], ["O", 0.3074, 0.6283, 0.9604], ["O", 0.939, 0.0636, 0.9001], ["O", 0.8607, 0.2895, 0.9123], ["O", 0.7533, 0.805, 0.9102], ["O", 0.4971, 0.0186, 0.6705], ["O", 0.5429, 0.2659, 0.7863], ["O", 0.2049, 0.5545, 0.7133], ["O", 0.0197, 0.5318, 0.9615], ["O", 0.1956, 0.0421, 0.8948], ["O", 0.3606, 0.4232, 0.8242], ["Hf", 0.1673, 0.3892, 0.8338], ["O", 0.6418, 0.4781, 0.8393], ["O", 0.3062, 0.135, 0.9591], ["O", 0.3219, 0.979, 0.8391], ["O", 0.4618, 0.7693, 0.7272], ["O", 0.6904, 0.3351, 0.6685], ["O", 0.2066, 0.8619, 0.6685], ["O", 0.4899, 0.883, 0.8609], ["O", 0.7831, 0.2581, 0.7825], ["O", 0.0928, 0.7004, 0.8994], ["O", 0.0218, 0.4831, 0.759], ["O", 0.9697, 0.978, 0.6692], ["O", 0.4741, 0.6151, 0.9103], ["Ta", 0.1921, 0.6819, 0.9335], ["Ta", 0.8161, 0.9716, 0.933], ["O", 0.1921, 0.0789, 0.7129], ["O", 0.956, 0.9759, 0.9585], ["O", 0.3445, 0.1515, 0.6657], ["O", 0.7541, 0.2132, 0.724], ["Ta", 0.6445, 0.7883, 0.816], ["Hf", 0.3051, 0.4601, 0.9342], ["Hf", 0.9114, 0.9307, 0.7631], ["O", 0.5313, 0.0687, 0.9598], ["O", 0.1493, 0.3485, 0.7884], ["O", 0.2747, 0.5614, 0.8623], ["O", 0.7811, 0.6357, 0.9598], ["O", 0.1379, 0.328, 0.9609], ["Ta", 0.6709, 0.178, 0.6873], ["O", 0.853, 0.5049, 0.8672], ["O", 0.4843, 0.5076, 0.9598], ["O", 0.6655, 0.8143, 0.9598], ["O", 0.5212, 0.0228, 0.7618], ["O", 0.276, 0.8496, 0.7208], ["O", 0.8043, 0.1484, 0.6679], ["O", 0.6271, 0.1097, 0.8278], ["O", 0.1449, 0.2316, 0.8609], ["O", 0.0563, 0.99, 0.8307], ["O", 0.0927, 0.959, 0.7716]]}, "definitions": "The barrier for holes is the channel's valence edge less the insulator's, and that for electrons is the insulator's conduction edge less the channel's. By our own rule, the glass's valence edge passes over one filled level for every 20 anions, which in oxides usually puts it 0.2 to 0.7 eV under the highest, and with nitrogen can put it further. Its conduction edge passes over up to as many empty levels that are spread over fewer than ten atoms.", "run_times": ["r²SCAN and HSE06 on the channel's crystal (4 atoms): 11 s on 16 vCPUs (Intel Xeon).", "melt, quench and vibrations of the glass with PET-MAD, 6 runs (100 atoms): 1,590 to 1,985 s each on 4 vCPUs (AMD EPYC).", "r²SCAN relaxation of the glass in the DFT code, 6 runs (100 atoms): 165 to 435 s each on 16 vCPUs (AMD EPYC, Intel Xeon).", "levels of the glass in the DFT code, once with HSE06 and twice with dielectric-dependent PBE0, 6 runs (100 atoms): 236 to 501 s each on 16 vCPUs (AMD EPYC).", "melt and quench of the insulator on the channel with PET-MAD, 10 runs (277 atoms): 744 to 1,832 s each on 16 vCPUs (AMD EPYC, Intel Xeon).", "r²SCAN relaxation of the stack in the DFT code, 10 runs (367 atoms): 449 to 983 s each on 16 vCPUs (AMD EPYC, Intel Xeon)."]}